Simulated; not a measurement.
{"material": "amorphous Nb₀.₈Mg₀.₂O₁.₆N₀.₄ on GaN", "family": "amorphous insulators on GaN and silicon carbide", "design": {"channel": "GaN", "host": "Nb", "guest": "Mg", "share": 0.2, "nitrogen": 0.2}, "what": "one periodic stack of amorphous Nb₀.₈Mg₀.₂O₁.₆N₀.₄ and GaN(0001), with two interfaces", "formula": "Ga120Mg7Nb28H18N136O62", "method": "Quenched from the melt with the learned potential PET-MAD, and partly relaxed in r²SCAN with the channel's inner planes held. The barriers use this stack's line-up, HSE06 edges for the channel, and dielectric-dependent PBE0 edges for the vibrating glass. The channel is two mirrored halves, whose backs are capped with hydrogen and face each other across a gap.", "check_against_measurements": {"summary": "Barriers for holes were compared with 18 photoemission values from three groups, mostly of simple oxides on GaN. A change of insulator within one group's values was 0.63 eV off, against 1.03 eV for predicting no change, but among the metal oxides alone it was hardly better than predicting no change. Barriers for electrons failed the same check (1.6 eV off, no better than no change), and oxynitrides, the interface's own dipole and the other properties are unchecked.", "properties": {"barrier for holes": {"bar": "missed, with an error in a change of 0.63 eV, where 0.5 was allowed and predicting no change gives 1.03", "least_change_taken_as_resolved": "0.65 eV"}}, "failed": {"barrier for electrons": "an error in a change of 1.63 eV, against a bar of 0.50 and 1.60 for predicting no change"}}, "known_limit": "Against 12 measured cases on GaN and SiC, ten of this method's conduction edges were within about 0.8 eV, as often high as low. MgO's was about 3 eV too low, and that of an oxide of Al and Ti 1.5 eV too high. So a change in the barrier for electrons between insulators was no better than predicting none.", "caveats": ["By our own rule, a cell is partly crystallised if its cations' strongest Bragg peak is over half a perfect crystal's. Glassy ones have 0.15 to 0.4 of it, and some lie between.", "The hybrid's gaps of these glasses can miss those of real films by about 2 eV either way. Silica's is 9.9 eV against a measured 8.9 (Afanas'ev and Stesmans, 2000), and MgO's barriers on GaN are 2.3 eV for holes and 0.1 for electrons, against a measured 1.2 and 2.8 (Supardan and colleagues, 2019)."], "quench_ps": 13.8, "partly_crystallised": false, "strongest_bragg_peak_of_the_cations": 0.29, "barriers_ev": {"electrons": 0.441, "holes": 0.419}, "r2scan_gap_at_one_k_point_ev": 2.22, "largest_force_left_ev_angstrom": 0.148, "structure_from_learned_potential": {"lattice_angstrom": [[9.567, 5.524, 0.0], [-9.567, 5.524, 0.0], [0.0, 0.0, 48.794]], "sites_fractional": [["Ga", 0.0009, 0.4996, 0.5756], ["Ga", 0.1636, 0.8298, 0.5736], ["Ga", 0.9979, 0.9978, 0.5758], ["Ga", 0.1646, 0.329, 0.5727], ["Ga", 0.3331, 0.6666, 0.5727], ["Ga", 0.3337, 0.166, 0.5742], ["Ga", 0.5045, 0.5003, 0.5739], ["Ga", 0.6693, 0.834, 0.5749], ["Ga", 0.5002, 0.003, 0.5747], ["Ga", 0.6686, 0.3349, 0.5748], ["Ga", 0.8348, 0.6711, 0.5772], ["Ga", 0.8327, 0.1671, 0.5758], ["N", 0.1654, 0.6636, 0.561], ["N", 0.3314, 0.9972, 0.5619], ["N", 0.1651, 0.1617, 0.562], ["N", 0.3352, 0.4978, 0.5611], ["N", 0.5013, 0.8354, 0.5621], ["N", 0.5012, 0.3331, 0.5614], ["N", 0.6686, 0.6678, 0.5619], ["N", 0.8354, 0.0031, 0.5618], ["N", 0.6679, 0.1686, 0.5615], ["N", 0.8349, 0.5039, 0.5629], ["N", 0.9983, 0.8334, 0.5618], ["N", 0.9987, 0.3325, 0.5621], ["Ga", 0.1659, 0.6657, 0.5214], ["Ga", 0.3332, 0.9994, 0.5217], ["Ga", 0.1661, 0.1651, 0.5217], ["Ga", 0.334, 0.4996, 0.5213], ["Ga", 0.5008, 0.8341, 0.5218], ["Ga", 0.5005, 0.3334, 0.5216], ["Ga", 0.6676, 0.6671, 0.5219], ["Ga", 0.8341, 0.0009, 0.522], ["Ga", 0.6672, 0.1672, 0.5218], ["Ga", 0.8336, 0.5011, 0.5225], ["Ga", 0.999, 0.8331, 0.522], ["Ga", 0.9991, 0.3332, 0.5219], ["N", 0.0, 0.5, 0.5087], ["N", 0.1667, 0.8333, 0.5087], ["N", 0.0, 0.0, 0.5087], ["N", 0.1667, 0.3333, 0.5087], ["N", 0.3333, 0.6667, 0.5087], ["N", 0.3333, 0.1667, 0.5087], ["N", 0.5, 0.5, 0.5087], ["N", 0.6667, 0.8333, 0.5087], ["N", 0.5, 0.0, 0.5087], ["N", 0.6667, 0.3333, 0.5087], ["N", 0.8333, 0.6667, 0.5087], ["N", 0.8333, 0.1667, 0.5087], ["Ga", 0.0, 0.5, 0.4686], ["Ga", 0.1667, 0.8333, 0.4686], ["Ga", 0.0, 0.0, 0.4686], ["Ga", 0.1667, 0.3333, 0.4686], ["Ga", 0.3333, 0.6667, 0.4686], ["Ga", 0.3333, 0.1667, 0.4686], ["Ga", 0.5, 0.5, 0.4686], ["Ga", 0.6667, 0.8333, 0.4686], ["Ga", 0.5, 0.0, 0.4686], ["Ga", 0.6667, 0.3333, 0.4686], ["Ga", 0.8333, 0.6667, 0.4686], ["Ga", 0.8333, 0.1667, 0.4686], ["N", 0.1667, 0.6667, 0.4554], ["N", 0.3333, 1.0, 0.4554], ["N", 0.1667, 0.1667, 0.4554], ["N", 0.3333, 0.5, 0.4554], ["N", 0.5, 0.8333, 0.4554], ["N", 0.5, 0.3333, 0.4554], ["N", 0.6667, 0.6667, 0.4554], ["N", 0.8333, 1.0, 0.4554], ["N", 0.6667, 0.1667, 0.4554], ["N", 0.8333, 0.5, 0.4554], ["N", 0.0, 0.8333, 0.4554], ["N", 1.0, 0.3333, 0.4554], ["Ga", 0.1667, 0.6667, 0.4153], ["Ga", 0.3333, 1.0, 0.4153], ["Ga", 0.1667, 0.1667, 0.4153], ["Ga", 0.3333, 0.5, 0.4153], ["Ga", 0.5, 0.8333, 0.4153], ["Ga", 0.5, 0.3333, 0.4153], ["Ga", 0.6667, 0.6667, 0.4153], ["Ga", 0.8333, 1.0, 0.4153], ["Ga", 0.6667, 0.1667, 0.4153], ["Ga", 0.8333, 0.5, 0.4153], ["Ga", 0.0, 0.8333, 0.4153], ["Ga", 1.0, 0.3333, 0.4153], ["N", 0.0, 0.5, 0.4022], ["N", 0.1667, 0.8333, 0.4022], ["N", 0.0, 0.0, 0.4022], ["N", 0.1667, 0.3333, 0.4022], ["N", 0.3333, 0.6667, 0.4022], ["N", 0.3333, 0.1667, 0.4022], ["N", 0.5, 0.5, 0.4022], ["N", 0.6667, 0.8333, 0.4022], ["N", 0.5, 0.0, 0.4022], ["N", 0.6667, 0.3333, 0.4022], ["N", 0.8333, 0.6667, 0.4022], ["N", 0.8333, 0.1667, 0.4022], ["Ga", 0.0, 0.5, 0.3621], ["Ga", 0.1667, 0.8333, 0.3621], ["Ga", 0.0, 0.0, 0.3621], ["Ga", 0.1667, 0.3333, 0.3621], ["Ga", 0.3333, 0.6667, 0.3621], ["Ga", 0.3333, 0.1667, 0.3621], ["Ga", 0.5, 0.5, 0.3621], ["Ga", 0.6667, 0.8333, 0.3621], ["Ga", 0.5, 0.0, 0.3621], ["Ga", 0.6667, 0.3333, 0.3621], ["Ga", 0.8333, 0.6667, 0.3621], ["Ga", 0.8333, 0.1667, 0.3621], ["N", 0.1667, 0.6667, 0.349], ["N", 0.3333, 1.0, 0.349], ["N", 0.1667, 0.1667, 0.349], ["N", 0.3333, 0.5, 0.349], ["N", 0.5, 0.8333, 0.349], ["N", 0.5, 0.3333, 0.349], ["N", 0.6667, 0.6667, 0.349], ["N", 0.8333, 1.0, 0.349], ["N", 0.6667, 0.1667, 0.349], ["N", 0.8333, 0.5, 0.349], ["N", 0.0, 0.8333, 0.349], ["N", 1.0, 0.3333, 0.349], ["H", 0.3333, 1.0, 0.3281], ["H", 0.1667, 0.1667, 0.3281], ["H", 0.3333, 0.5, 0.3281], ["H", 0.5, 0.8333, 0.3281], ["H", 0.6667, 0.6667, 0.3281], ["H", 0.6667, 0.1667, 0.3281], ["H", 0.8333, 0.5, 0.3281], ["H", 0.0, 0.8333, 0.3281], ["H", 1.0, 0.3333, 0.3281], ["Ga", 0.9989, 0.5015, 0.0024], ["Ga", 0.1661, 0.8319, 0.0], ["Ga", 0.0056, 0.0045, 0.9995], ["Ga", 0.1676, 0.3363, 0.0001], ["Ga", 0.3332, 0.6694, 0.9971], ["Ga", 0.3347, 0.173, 1.0], ["Ga", 0.5012, 0.503, 0.9999], ["Ga", 0.6707, 0.8377, 0.0005], ["Ga", 0.4998, 0.0021, 0.0064], ["Ga", 0.6669, 0.3393, 0.9992], ["Ga", 0.8329, 0.6707, 0.0034], ["Ga", 0.8387, 0.1729, 0.9989], ["N", 0.1692, 0.6672, 0.0134], ["N", 0.3327, 0.0035, 0.0128], ["N", 0.1687, 0.1709, 0.0138], ["N", 0.3341, 0.5044, 0.0124], ["N", 0.5003, 0.835, 0.0131], ["N", 0.5019, 0.337, 0.0137], ["N", 0.6656, 0.67, 0.0142], ["N", 0.8372, 0.0049, 0.0121], ["N", 0.6684, 0.1709, 0.0119], ["N", 0.8317, 0.501, 0.0144], ["N", 0.0034, 0.8379, 0.0134], ["N", 0.0018, 0.3361, 0.014], ["Ga", 0.1678, 0.6666, 0.0532], ["Ga", 0.3316, 0.0006, 0.0537], ["Ga", 0.1669, 0.1675, 0.0533], ["Ga", 0.3333, 0.5006, 0.0526], ["Ga", 0.4994, 0.8312, 0.0536], ["Ga", 0.5005, 0.3342, 0.0532], ["Ga", 0.6658, 0.6665, 0.0538], ["Ga", 0.8344, 0.0009, 0.0527], ["Ga", 0.669, 0.1693, 0.0534], ["Ga", 0.8329, 0.4996, 0.0539], ["Ga", 0.001, 0.8347, 0.0534], ["Ga", 0.0009, 0.3336, 0.0535], ["N", 0.0, 0.5, 0.0663], ["N", 0.1667, 0.8333, 0.0663], ["N", 0.0, 0.0, 0.0663], ["N", 0.1667, 0.3333, 0.0663], ["N", 0.3333, 0.6667, 0.0663], ["N", 0.3333, 0.1667, 0.0663], ["N", 0.5, 0.5, 0.0663], ["N", 0.6667, 0.8333, 0.0663], ["N", 0.5, 0.0, 0.0663], ["N", 0.6667, 0.3333, 0.0663], ["N", 0.8333, 0.6667, 0.0663], ["N", 0.8333, 0.1667, 0.0663], ["Ga", 0.0, 0.5, 0.1065], ["Ga", 0.1667, 0.8333, 0.1065], ["Ga", 0.0, 0.0, 0.1065], ["Ga", 0.1667, 0.3333, 0.1065], ["Ga", 0.3333, 0.6667, 0.1065], ["Ga", 0.3333, 0.1667, 0.1065], ["Ga", 0.5, 0.5, 0.1065], ["Ga", 0.6667, 0.8333, 0.1065], ["Ga", 0.5, 0.0, 0.1065], ["Ga", 0.6667, 0.3333, 0.1065], ["Ga", 0.8333, 0.6667, 0.1065], ["Ga", 0.8333, 0.1667, 0.1065], ["N", 0.1667, 0.6667, 0.1196], ["N", 0.3333, 1.0, 0.1196], ["N", 0.1667, 0.1667, 0.1196], ["N", 0.3333, 0.5, 0.1196], ["N", 0.5, 0.8333, 0.1196], ["N", 0.5, 0.3333, 0.1196], ["N", 0.6667, 0.6667, 0.1196], ["N", 0.8333, 1.0, 0.1196], ["N", 0.6667, 0.1667, 0.1196], ["N", 0.8333, 0.5, 0.1196], ["N", 0.0, 0.8333, 0.1196], ["N", 1.0, 0.3333, 0.1196], ["Ga", 0.1667, 0.6667, 0.1597], ["Ga", 0.3333, 1.0, 0.1597], ["Ga", 0.1667, 0.1667, 0.1597], ["Ga", 0.3333, 0.5, 0.1597], ["Ga", 0.5, 0.8333, 0.1597], ["Ga", 0.5, 0.3333, 0.1597], ["Ga", 0.6667, 0.6667, 0.1597], ["Ga", 0.8333, 1.0, 0.1597], ["Ga", 0.6667, 0.1667, 0.1597], ["Ga", 0.8333, 0.5, 0.1597], ["Ga", 0.0, 0.8333, 0.1597], ["Ga", 1.0, 0.3333, 0.1597], ["N", 0.0, 0.5, 0.1728], ["N", 0.1667, 0.8333, 0.1728], ["N", 0.0, 0.0, 0.1728], ["N", 0.1667, 0.3333, 0.1728], ["N", 0.3333, 0.6667, 0.1728], ["N", 0.3333, 0.1667, 0.1728], ["N", 0.5, 0.5, 0.1728], ["N", 0.6667, 0.8333, 0.1728], ["N", 0.5, 0.0, 0.1728], ["N", 0.6667, 0.3333, 0.1728], ["N", 0.8333, 0.6667, 0.1728], ["N", 0.8333, 0.1667, 0.1728], ["Ga", 0.0, 0.5, 0.2129], ["Ga", 0.1667, 0.8333, 0.2129], ["Ga", 0.0, 0.0, 0.2129], ["Ga", 0.1667, 0.3333, 0.2129], ["Ga", 0.3333, 0.6667, 0.2129], ["Ga", 0.3333, 0.1667, 0.2129], ["Ga", 0.5, 0.5, 0.2129], ["Ga", 0.6667, 0.8333, 0.2129], ["Ga", 0.5, 0.0, 0.2129], ["Ga", 0.6667, 0.3333, 0.2129], ["Ga", 0.8333, 0.6667, 0.2129], ["Ga", 0.8333, 0.1667, 0.2129], ["N", 0.1667, 0.6667, 0.226], ["N", 0.3333, 1.0, 0.226], ["N", 0.1667, 0.1667, 0.226], ["N", 0.3333, 0.5, 0.226], ["N", 0.5, 0.8333, 0.226], ["N", 0.5, 0.3333, 0.226], ["N", 0.6667, 0.6667, 0.226], ["N", 0.8333, 1.0, 0.226], ["N", 0.6667, 0.1667, 0.226], ["N", 0.8333, 0.5, 0.226], ["N", 0.0, 0.8333, 0.226], ["N", 1.0, 0.3333, 0.226], ["H", 0.3333, 1.0, 0.2469], ["H", 0.1667, 0.1667, 0.2469], ["H", 0.3333, 0.5, 0.2469], ["H", 0.5, 0.8333, 0.2469], ["H", 0.6667, 0.6667, 0.2469], ["H", 0.6667, 0.1667, 0.2469], ["H", 0.8333, 0.5, 0.2469], ["H", 0.0, 0.8333, 0.2469], ["H", 1.0, 0.3333, 0.2469], ["Nb", 0.0027, 0.3292, 0.9373], ["O", 0.7748, 0.677, 0.7831], ["O", 0.8292, 0.6801, 0.6155], ["O", 0.1306, 0.7853, 0.6101], ["Nb", 0.5153, 0.6797, 0.944], ["O", 0.3218, 0.6364, 0.6101], ["O", 0.4628, 0.1669, 0.7156], ["O", 0.1691, 0.073, 0.8181], ["Nb", 0.1981, 0.7028, 0.9358], ["Nb", 0.3562, 0.7053, 0.6764], ["Nb", 0.3486, 0.204, 0.8863], ["O", 0.4902, 0.2604, 0.8106], ["O", 0.8551, 0.5194, 0.8686], ["Mg", 0.7009, 0.6693, 0.8879], ["Nb", 0.5245, 0.1548, 0.8339], ["N", 0.4233, 0.854, 0.707], ["N", 0.6514, 0.83, 0.8058], ["O", 0.3579, 0.6836, 0.8145], ["Nb", 0.8525, 0.3281, 0.6424], ["O", 0.0534, 0.7918, 0.7564], ["O", 0.1927, 0.9156, 0.7057], ["O", 0.8612, 0.2111, 0.9624], ["O", 0.4711, 0.8588, 0.7647], ["N", 0.0017, 0.6742, 0.9218], ["Nb", 0.14, 0.3922, 0.6899], ["O", 0.1471, 0.3235, 0.9619], ["O", 0.7207, 0.6553, 0.8453], ["O", 0.977, 0.4988, 0.9643], ["O", 0.9875, 0.4888, 0.6139], ["N", 0.1783, 0.0498, 0.9071], ["O", 0.6642, 0.3658, 0.9612], ["O", 0.557, 0.6849, 0.9077], ["Nb", 0.0109, 0.8804, 0.6954], ["O", 0.7555, 0.9578, 0.6607], ["O", 0.8366, 0.6709, 0.9657], ["O", 0.5916, 0.0479, 0.8161], ["O", 0.8186, 0.1691, 0.6141], ["N", 0.5069, 0.5139, 0.9606], ["O", 0.0484, 0.0292, 0.9626], ["Nb", 0.5027, 0.189, 0.6346], ["O", 0.5263, 0.3372, 0.6581], ["Nb", 0.1418, 0.7515, 0.782], ["Nb", 0.1605, 0.193, 0.732], ["Nb", 0.7375, 0.3767, 0.89], ["N", 0.0437, 0.7454, 0.8124], ["N", 0.4787, 0.6564, 0.6979], ["O", 0.1326, 0.5087, 0.9231], ["Nb", 0.6618, 0.6544, 0.702], ["O", 0.8452, 0.3555, 0.9164], ["O", 0.0266, 0.0005, 0.7312], ["O", 0.5207, 0.0314, 0.6125], ["Nb", 0.2787, 0.5339, 0.7884], ["O", 0.6988, 0.6753, 0.6631], ["N", 0.8606, 0.7282, 0.7114], ["Nb", 0.4941, 0.7506, 0.732], ["O", 0.2954, 0.2665, 0.7589], ["O", 0.3815, 0.5701, 0.7539], ["O", 0.1867, 0.8165, 0.9637], ["Nb", 0.3286, 0.487, 0.625], ["O", 0.26, 0.8254, 0.9079], ["Mg", 0.9077, 0.668, 0.8432], ["Nb", 0.8533, 0.5469, 0.9438], ["O", 0.5284, 0.2543, 0.9034], ["O", 0.7053, 0.5095, 0.9134], ["N", 0.6945, 0.8595, 0.6131], ["O", 0.1391, 0.5735, 0.777], ["N", 0.2939, 0.4948, 0.6624], ["O", 0.181, 0.3276, 0.6106], ["Nb", 0.167, 0.1646, 0.9374], ["O", 0.3068, 0.9139, 0.7999], ["O", 0.9736, 0.9874, 0.6717], ["O", 0.1873, 0.5603, 0.7041], ["N", 0.3453, 0.2063, 0.9618], ["N", 0.6759, 0.7863, 0.7344], ["O", 0.6758, 0.1806, 0.6546], ["Nb", 0.382, 1.0, 0.6982], ["O", 0.9769, 0.9717, 0.6138], ["O", 0.3884, 0.042, 0.6614], ["O", 0.3513, 0.2996, 0.8563], ["O", 0.4772, 0.5059, 0.7972], ["Mg", 0.3188, 0.2833, 0.8147], ["N", 0.3603, 0.0482, 0.8548], ["Nb", 0.6554, 0.9794, 0.6332], ["O", 0.8885, 0.8161, 0.8974], ["Mg", 0.4563, 0.3171, 0.6951], ["O", 0.031, 0.2051, 0.9171], ["N", 0.3393, 0.3212, 0.915], ["O", 0.6704, 0.2505, 0.8595], ["Mg", 0.4722, 0.4483, 0.7562], ["O", 0.0784, 0.8241, 0.8618], ["Nb", 0.031, 0.6636, 0.6378], ["Nb", 0.652, 0.6601, 0.8092], ["O", 0.6643, 0.3385, 0.6131], ["O", 0.5025, 0.5024, 0.6131], ["Nb", 0.4891, 0.3511, 0.9409], ["O", 0.3633, 0.1709, 0.6115], ["N", 0.9808, 0.3296, 0.6678], ["O", 0.0706, 0.2932, 0.7279], ["O", 0.8493, 0.4938, 0.6538], ["Mg", 0.8772, 0.8012, 0.7511], ["Nb", 0.5064, 0.8649, 0.8013], ["Nb", 0.064, 0.846, 0.8997], ["O", 0.9851, 0.7858, 0.6582], ["Mg", 0.6759, 0.5142, 0.6368], ["O", 0.6608, 0.8274, 0.963], ["Nb", 0.1981, 0.9373, 0.8297], ["Nb", 0.8506, 0.8605, 0.6401], ["N", 0.352, 0.6866, 0.9577], ["O", 0.1999, 0.3683, 0.8045], ["O", 0.2539, 0.2689, 0.6988], ["O", 0.1773, 0.6894, 0.6597], ["O", 0.4771, 0.827, 0.651], ["O", 0.5662, 0.4767, 0.7195]]}, "structure_after_r2scan": {"lattice_angstrom": [[9.567, 5.524, 0.0], [-9.567, 5.524, 0.0], [0.0, 0.0, 48.794]], "sites_fractional": [["Ga", 0.0011, 0.4975, 0.5754], ["Ga", 0.1632, 0.8274, 0.5739], ["Ga", 0.9977, 0.9956, 0.5762], ["Ga", 0.1652, 0.3277, 0.5731], ["Ga", 0.3332, 0.6645, 0.5728], ["Ga", 0.3343, 0.1639, 0.5746], ["Ga", 0.5046, 0.4986, 0.5742], ["Ga", 0.6693, 0.8319, 0.575], ["Ga", 0.5008, 0.001, 0.5748], ["Ga", 0.6684, 0.3325, 0.5749], ["Ga", 0.8343, 0.6685, 0.5775], ["Ga", 0.8328, 0.1655, 0.5757], ["N", 0.1658, 0.662, 0.561], ["N", 0.3314, 0.9951, 0.562], ["N", 0.1655, 0.1598, 0.5623], ["N", 0.3355, 0.4962, 0.5611], ["N", 0.5016, 0.8335, 0.5621], ["N", 0.501, 0.3312, 0.5616], ["N", 0.6687, 0.6658, 0.5619], ["N", 0.8356, 0.0011, 0.562], ["N", 0.6678, 0.1668, 0.5614], ["N", 0.835, 0.5018, 0.5629], ["N", 0.9981, 0.8316, 0.562], ["N", 0.9996, 0.331, 0.562], ["Ga", 0.166, 0.6657, 0.5215], ["Ga", 0.3332, 0.9991, 0.5219], ["Ga", 0.1661, 0.1648, 0.522], ["Ga", 0.3341, 0.4995, 0.5214], ["Ga", 0.5008, 0.8339, 0.522], ["Ga", 0.5005, 0.3333, 0.5218], ["Ga", 0.6676, 0.6668, 0.522], ["Ga", 0.8341, 0.0007, 0.5222], ["Ga", 0.6672, 0.1671, 0.5219], ["Ga", 0.8336, 0.501, 0.5226], ["Ga", 0.9989, 0.8329, 0.5222], ["Ga", 0.9993, 0.3331, 0.5219], ["N", 0.0, 0.5, 0.5087], ["N", 0.1667, 0.8333, 0.5087], ["N", 0.0, 0.0, 0.5087], ["N", 0.1667, 0.3333, 0.5087], ["N", 0.3333, 0.6667, 0.5087], ["N", 0.3333, 0.1667, 0.5087], ["N", 0.5, 0.5, 0.5087], ["N", 0.6667, 0.8333, 0.5087], ["N", 0.5, 0.0, 0.5087], ["N", 0.6667, 0.3333, 0.5087], ["N", 0.8333, 0.6667, 0.5087], ["N", 0.8333, 0.1667, 0.5087], ["Ga", 0.0, 0.5, 0.4686], ["Ga", 0.1667, 0.8333, 0.4686], ["Ga", 0.0, 0.0, 0.4686], ["Ga", 0.1667, 0.3333, 0.4686], ["Ga", 0.3333, 0.6667, 0.4686], ["Ga", 0.3333, 0.1667, 0.4686], ["Ga", 0.5, 0.5, 0.4686], ["Ga", 0.6667, 0.8333, 0.4686], ["Ga", 0.5, 0.0, 0.4686], ["Ga", 0.6667, 0.3333, 0.4686], ["Ga", 0.8333, 0.6667, 0.4686], ["Ga", 0.8333, 0.1667, 0.4686], ["N", 0.1667, 0.6667, 0.4554], ["N", 0.3333, 1.0, 0.4554], ["N", 0.1667, 0.1667, 0.4554], ["N", 0.3333, 0.5, 0.4554], ["N", 0.5, 0.8333, 0.4554], ["N", 0.5, 0.3333, 0.4554], ["N", 0.6667, 0.6667, 0.4554], ["N", 0.8333, 1.0, 0.4554], ["N", 0.6667, 0.1667, 0.4554], ["N", 0.8333, 0.5, 0.4554], ["N", 0.0, 0.8333, 0.4554], ["N", 1.0, 0.3333, 0.4554], ["Ga", 0.1667, 0.6667, 0.4153], ["Ga", 0.3333, 1.0, 0.4153], ["Ga", 0.1667, 0.1667, 0.4153], ["Ga", 0.3333, 0.5, 0.4153], ["Ga", 0.5, 0.8333, 0.4153], ["Ga", 0.5, 0.3333, 0.4153], ["Ga", 0.6667, 0.6667, 0.4153], ["Ga", 0.8333, 1.0, 0.4153], ["Ga", 0.6667, 0.1667, 0.4153], ["Ga", 0.8333, 0.5, 0.4153], ["Ga", 0.0, 0.8333, 0.4153], ["Ga", 1.0, 0.3333, 0.4153], ["N", 0.0, 0.5, 0.4022], ["N", 0.1667, 0.8333, 0.4022], ["N", 0.0, 0.0, 0.4022], ["N", 0.1667, 0.3333, 0.4022], ["N", 0.3333, 0.6667, 0.4022], ["N", 0.3333, 0.1667, 0.4022], ["N", 0.5, 0.5, 0.4022], ["N", 0.6667, 0.8333, 0.4022], ["N", 0.5, 0.0, 0.4022], ["N", 0.6667, 0.3333, 0.4022], ["N", 0.8333, 0.6667, 0.4022], ["N", 0.8333, 0.1667, 0.4022], ["Ga", 0.0, 0.5, 0.3621], ["Ga", 0.1667, 0.8333, 0.3621], ["Ga", 0.0, 0.0, 0.3621], ["Ga", 0.1667, 0.3333, 0.3621], ["Ga", 0.3333, 0.6667, 0.3621], ["Ga", 0.3333, 0.1667, 0.3621], ["Ga", 0.5, 0.5, 0.3621], ["Ga", 0.6667, 0.8333, 0.3621], ["Ga", 0.5, 0.0, 0.3621], ["Ga", 0.6667, 0.3333, 0.3621], ["Ga", 0.8333, 0.6667, 0.3621], ["Ga", 0.8333, 0.1667, 0.3621], ["N", 0.1667, 0.6667, 0.349], ["N", 0.3333, 1.0, 0.349], ["N", 0.1667, 0.1667, 0.349], ["N", 0.3333, 0.5, 0.349], ["N", 0.5, 0.8333, 0.349], ["N", 0.5, 0.3333, 0.349], ["N", 0.6667, 0.6667, 0.349], ["N", 0.8333, 1.0, 0.349], ["N", 0.6667, 0.1667, 0.349], ["N", 0.8333, 0.5, 0.349], ["N", 0.0, 0.8333, 0.349], ["N", 1.0, 0.3333, 0.349], ["H", 0.3333, 1.0, 0.3281], ["H", 0.1667, 0.1667, 0.3281], ["H", 0.3333, 0.5, 0.3281], ["H", 0.5, 0.8333, 0.3281], ["H", 0.6667, 0.6667, 0.3281], ["H", 0.6667, 0.1667, 0.3281], ["H", 0.8333, 0.5, 0.3281], ["H", 0.0, 0.8333, 0.3281], ["H", 1.0, 0.3333, 0.3281], ["Ga", 0.9974, 0.5006, 0.0018], ["Ga", 0.1645, 0.8311, 0.9995], ["Ga", 0.0043, 0.0042, 0.9991], ["Ga", 0.166, 0.3358, 0.9998], ["Ga", 0.3318, 0.6686, 0.9967], ["Ga", 0.333, 0.1725, 0.9994], ["Ga", 0.5003, 0.5033, 0.9995], ["Ga", 0.6694, 0.837, 0.0001], ["Ga", 0.4987, 0.0013, 0.006], ["Ga", 0.6646, 0.3385, 0.9987], ["Ga", 0.8318, 0.6701, 0.0029], ["Ga", 0.8369, 0.1723, 0.9987], ["N", 0.1677, 0.6666, 0.0132], ["N", 0.3314, 0.0026, 0.0126], ["N", 0.1675, 0.1707, 0.0136], ["N", 0.333, 0.5039, 0.0123], ["N", 0.4994, 0.8344, 0.013], ["N", 0.5004, 0.3369, 0.0134], ["N", 0.6651, 0.6699, 0.014], ["N", 0.836, 0.0044, 0.012], ["N", 0.6669, 0.1707, 0.012], ["N", 0.8305, 0.5004, 0.0141], ["N", 0.0021, 0.8373, 0.0132], ["N", 0.0005, 0.3358, 0.0139], ["Ga", 0.1676, 0.6664, 0.0529], ["Ga", 0.3314, 0.0006, 0.0534], ["Ga", 0.1667, 0.1676, 0.053], ["Ga", 0.333, 0.5005, 0.0524], ["Ga", 0.4994, 0.8312, 0.0534], ["Ga", 0.5002, 0.3343, 0.0529], ["Ga", 0.6657, 0.6664, 0.0535], ["Ga", 0.8343, 0.0008, 0.0525], ["Ga", 0.6687, 0.1693, 0.0532], ["Ga", 0.8328, 0.4996, 0.0536], ["Ga", 0.0007, 0.8346, 0.0531], ["Ga", 0.0008, 0.3337, 0.0533], ["N", 0.0, 0.5, 0.0663], ["N", 0.1667, 0.8333, 0.0663], ["N", 0.0, 0.0, 0.0663], ["N", 0.1667, 0.3333, 0.0663], ["N", 0.3333, 0.6667, 0.0663], ["N", 0.3333, 0.1667, 0.0663], ["N", 0.5, 0.5, 0.0663], ["N", 0.6667, 0.8333, 0.0663], ["N", 0.5, 0.0, 0.0663], ["N", 0.6667, 0.3333, 0.0663], ["N", 0.8333, 0.6667, 0.0663], ["N", 0.8333, 0.1667, 0.0663], ["Ga", 0.0, 0.5, 0.1065], ["Ga", 0.1667, 0.8333, 0.1065], ["Ga", 0.0, 0.0, 0.1065], ["Ga", 0.1667, 0.3333, 0.1065], ["Ga", 0.3333, 0.6667, 0.1065], ["Ga", 0.3333, 0.1667, 0.1065], ["Ga", 0.5, 0.5, 0.1065], ["Ga", 0.6667, 0.8333, 0.1065], ["Ga", 0.5, 0.0, 0.1065], ["Ga", 0.6667, 0.3333, 0.1065], ["Ga", 0.8333, 0.6667, 0.1065], ["Ga", 0.8333, 0.1667, 0.1065], ["N", 0.1667, 0.6667, 0.1196], ["N", 0.3333, 1.0, 0.1196], ["N", 0.1667, 0.1667, 0.1196], ["N", 0.3333, 0.5, 0.1196], ["N", 0.5, 0.8333, 0.1196], ["N", 0.5, 0.3333, 0.1196], ["N", 0.6667, 0.6667, 0.1196], ["N", 0.8333, 1.0, 0.1196], ["N", 0.6667, 0.1667, 0.1196], ["N", 0.8333, 0.5, 0.1196], ["N", 0.0, 0.8333, 0.1196], ["N", 1.0, 0.3333, 0.1196], ["Ga", 0.1667, 0.6667, 0.1597], ["Ga", 0.3333, 1.0, 0.1597], ["Ga", 0.1667, 0.1667, 0.1597], ["Ga", 0.3333, 0.5, 0.1597], ["Ga", 0.5, 0.8333, 0.1597], ["Ga", 0.5, 0.3333, 0.1597], ["Ga", 0.6667, 0.6667, 0.1597], ["Ga", 0.8333, 1.0, 0.1597], ["Ga", 0.6667, 0.1667, 0.1597], ["Ga", 0.8333, 0.5, 0.1597], ["Ga", 0.0, 0.8333, 0.1597], ["Ga", 1.0, 0.3333, 0.1597], ["N", 0.0, 0.5, 0.1728], ["N", 0.1667, 0.8333, 0.1728], ["N", 0.0, 0.0, 0.1728], ["N", 0.1667, 0.3333, 0.1728], ["N", 0.3333, 0.6667, 0.1728], ["N", 0.3333, 0.1667, 0.1728], ["N", 0.5, 0.5, 0.1728], ["N", 0.6667, 0.8333, 0.1728], ["N", 0.5, 0.0, 0.1728], ["N", 0.6667, 0.3333, 0.1728], ["N", 0.8333, 0.6667, 0.1728], ["N", 0.8333, 0.1667, 0.1728], ["Ga", 0.0, 0.5, 0.2129], ["Ga", 0.1667, 0.8333, 0.2129], ["Ga", 0.0, 0.0, 0.2129], ["Ga", 0.1667, 0.3333, 0.2129], ["Ga", 0.3333, 0.6667, 0.2129], ["Ga", 0.3333, 0.1667, 0.2129], ["Ga", 0.5, 0.5, 0.2129], ["Ga", 0.6667, 0.8333, 0.2129], ["Ga", 0.5, 0.0, 0.2129], ["Ga", 0.6667, 0.3333, 0.2129], ["Ga", 0.8333, 0.6667, 0.2129], ["Ga", 0.8333, 0.1667, 0.2129], ["N", 0.1667, 0.6667, 0.226], ["N", 0.3333, 1.0, 0.226], ["N", 0.1667, 0.1667, 0.226], ["N", 0.3333, 0.5, 0.226], ["N", 0.5, 0.8333, 0.226], ["N", 0.5, 0.3333, 0.226], ["N", 0.6667, 0.6667, 0.226], ["N", 0.8333, 1.0, 0.226], ["N", 0.6667, 0.1667, 0.226], ["N", 0.8333, 0.5, 0.226], ["N", 0.0, 0.8333, 0.226], ["N", 1.0, 0.3333, 0.226], ["H", 0.3333, 1.0, 0.2469], ["H", 0.1667, 0.1667, 0.2469], ["H", 0.3333, 0.5, 0.2469], ["H", 0.5, 0.8333, 0.2469], ["H", 0.6667, 0.6667, 0.2469], ["H", 0.6667, 0.1667, 0.2469], ["H", 0.8333, 0.5, 0.2469], ["H", 0.0, 0.8333, 0.2469], ["H", 1.0, 0.3333, 0.2469], ["Nb", 0.0001, 0.3273, 0.9375], ["O", 0.7916, 0.6698, 0.7847], ["O", 0.8259, 0.6742, 0.6155], ["O", 0.1277, 0.779, 0.6101], ["Nb", 0.5114, 0.6776, 0.9436], ["O", 0.3243, 0.6345, 0.6101], ["O", 0.4582, 0.1564, 0.7168], ["O", 0.1644, 0.0603, 0.8181], ["Nb", 0.1924, 0.6996, 0.9354], ["Nb", 0.3518, 0.6927, 0.6784], ["Nb", 0.3447, 0.1944, 0.886], ["O", 0.4859, 0.2405, 0.8114], ["O", 0.8424, 0.5052, 0.8672], ["Mg", 0.6954, 0.665, 0.8876], ["Nb", 0.514, 0.1298, 0.8341], ["N", 0.4284, 0.8478, 0.7082], ["N", 0.6474, 0.8153, 0.7997], ["O", 0.3656, 0.6732, 0.8177], ["Nb", 0.8528, 0.3191, 0.6417], ["O", 0.0812, 0.795, 0.7582], ["O", 0.1928, 0.8982, 0.7042], ["O", 0.8564, 0.2082, 0.9623], ["O", 0.4166, 0.811, 0.7674], ["N", 0.9925, 0.6668, 0.9209], ["Nb", 0.1378, 0.3807, 0.6898], ["O", 0.1445, 0.3262, 0.962], ["O", 0.7245, 0.6578, 0.8447], ["O", 0.9748, 0.4956, 0.9639], ["O", 0.9897, 0.4842, 0.6135], ["N", 0.1723, 0.045, 0.9071], ["O", 0.6583, 0.3606, 0.9609], ["O", 0.5493, 0.6785, 0.9073], ["Nb", 0.01, 0.8649, 0.6958], ["O", 0.7648, 0.9664, 0.6598], ["O", 0.8309, 0.6625, 0.9654], ["O", 0.5965, 0.0285, 0.8189], ["O", 0.8208, 0.168, 0.6135], ["N", 0.5039, 0.5132, 0.9603], ["O", 0.0417, 0.0276, 0.9622], ["Nb", 0.504, 0.1842, 0.6353], ["O", 0.5281, 0.3325, 0.6585], ["Nb", 0.1723, 0.7552, 0.7834], ["Nb", 0.1615, 0.1816, 0.7315], ["Nb", 0.7288, 0.3662, 0.8896], ["N", 0.0643, 0.7355, 0.8135], ["N", 0.4737, 0.642, 0.701], ["O", 0.1267, 0.506, 0.9225], ["Nb", 0.6633, 0.649, 0.7036], ["O", 0.8402, 0.3508, 0.9162], ["O", 0.0311, 0.9874, 0.7312], ["O", 0.5222, 0.0261, 0.6125], ["Nb", 0.2871, 0.5297, 0.7894], ["O", 0.699, 0.673, 0.6644], ["N", 0.8631, 0.7138, 0.7126], ["Nb", 0.4958, 0.7423, 0.7338], ["O", 0.2962, 0.2535, 0.758], ["O", 0.3857, 0.5562, 0.755], ["O", 0.1785, 0.8137, 0.9631], ["Nb", 0.3306, 0.4857, 0.6254], ["O", 0.254, 0.8204, 0.9076], ["Mg", 0.9075, 0.6559, 0.8415], ["Nb", 0.8462, 0.5388, 0.9433], ["O", 0.5219, 0.2474, 0.9041], ["O", 0.6986, 0.5023, 0.9127], ["N", 0.6894, 0.8509, 0.6134], ["O", 0.1464, 0.5664, 0.7788], ["N", 0.2971, 0.4892, 0.6631], ["O", 0.1837, 0.3272, 0.6107], ["Nb", 0.162, 0.16, 0.9364], ["O", 0.3252, 0.9228, 0.8051], ["O", 0.9681, 0.9742, 0.6734], ["O", 0.1833, 0.5499, 0.7039], ["N", 0.3396, 0.2007, 0.9613], ["N", 0.6791, 0.7785, 0.7351], ["O", 0.6756, 0.1759, 0.6544], ["Nb", 0.3842, 0.9913, 0.699], ["O", 0.9751, 0.9679, 0.6143], ["O", 0.3957, 0.0358, 0.662], ["O", 0.3502, 0.2932, 0.8565], ["O", 0.4882, 0.4936, 0.7971], ["Mg", 0.3182, 0.2696, 0.8152], ["N", 0.3524, 0.0402, 0.8576], ["Nb", 0.645, 0.9647, 0.6339], ["O", 0.8765, 0.816, 0.8993], ["Mg", 0.4588, 0.3096, 0.6958], ["O", 0.0261, 0.2021, 0.917], ["N", 0.3326, 0.317, 0.9147], ["O", 0.6541, 0.2346, 0.8601], ["Mg", 0.4724, 0.4337, 0.7567], ["O", 0.0571, 0.819, 0.8622], ["Nb", 0.0319, 0.6559, 0.638], ["Nb", 0.6589, 0.6536, 0.8082], ["O", 0.6634, 0.3325, 0.613], ["O", 0.5032, 0.4988, 0.6131], ["Nb", 0.48, 0.3467, 0.9403], ["O", 0.365, 0.1642, 0.6117], ["N", 0.984, 0.3218, 0.6665], ["O", 0.0685, 0.279, 0.7268], ["O", 0.8505, 0.4878, 0.653], ["Mg", 0.8962, 0.7922, 0.7526], ["Nb", 0.5029, 0.8504, 0.8023], ["Nb", 0.0487, 0.8402, 0.9004], ["O", 0.9825, 0.7768, 0.658], ["Mg", 0.6779, 0.51, 0.6376], ["O", 0.6572, 0.8239, 0.9627], ["Nb", 0.1926, 0.9281, 0.8322], ["Nb", 0.8512, 0.8577, 0.6408], ["N", 0.3476, 0.6852, 0.9575], ["O", 0.2075, 0.3605, 0.8038], ["O", 0.2545, 0.2558, 0.6982], ["O", 0.1789, 0.682, 0.6597], ["O", 0.4763, 0.8124, 0.6524], ["O", 0.5701, 0.4689, 0.7202]]}, "definitions": "The barrier for holes is the channel's valence edge less the insulator's, and that for electrons is the insulator's conduction edge less the channel's. By our own rule, the glass's valence edge passes over one filled level for every 20 anions, which in oxides usually puts it 0.2 to 0.7 eV under the highest, and with nitrogen can put it further. Its conduction edge passes over up to as many empty levels that are spread over fewer than ten atoms.", "run_times": ["r²SCAN and HSE06 on the channel's crystal (4 atoms): 11 s on 16 vCPUs (Intel Xeon).", "melt, quench and vibrations of the glass with PET-MAD, 6 runs (105 atoms): 1,789 to 2,000 s each on 4 vCPUs (AMD EPYC).", "r²SCAN relaxation of the glass in the DFT code, 6 runs (105 atoms): 423 to 779 s each on 16 vCPUs (AMD EPYC, Intel Xeon).", "levels of the glass in the DFT code, once with HSE06 and twice with dielectric-dependent PBE0, 6 runs (105 atoms): 432 to 532 s each on 16 vCPUs (AMD EPYC, Intel Xeon).", "melt and quench of the insulator on the channel with PET-MAD, 10 runs (281 atoms): 1,163 to 2,845 s each on 16 vCPUs (AMD EPYC).", "r²SCAN relaxation of the stack in the DFT code, 10 runs (371 atoms): 392 to 809 s each on 16 vCPUs (AMD EPYC, Intel Xeon)."]}